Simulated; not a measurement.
{"formula": "Rb3PdF5", "space_group": "P4/mbm", "property": "elastic stiffness", "method": {"name": "r²SCAN, from the stresses under strains of about 1% with the atoms relaxed, at 0 K", "program": "dft", "known_error": "In our tests of r²SCAN on semiconductors and insulators without moments, the bulk modulus was typically 6% from the measured one (167 crystals), and the shear modulus 4%, mostly too high (57)."}, "notes": ["The constants are the independent ones, in Voigt's notation, with x along a and y in the plane of a and b.", "The first three moduli are a polycrystal's, as Hill's means of Reuss's and Voigt's bounds, and they give the sound speeds and the Debye temperature. The hydrostatic bulk modulus is a single crystal's, in the limit of zero pressure. The minimum conductivity is Cahill's estimate of what vibrations alone would carry in the same solid fully disordered, at high temperature, and isn't the crystal's.", "An elastically stable crystal can still have unstable vibrations.", "The remaining notes are on the crystal's structure and ground state.", "In our tests on compounds of Rh, Ir, Pd, Pt or Au with oxygen or a halogen, the gap in r²SCAN was typically 30 to 50% narrower than HSE06's, which may itself be too wide."], "structure": {"cell": {"a": 7.404, "c": 6.423}, "sites": [["Rb", "2a", 0, 0, 0], ["Rb", "4h", 0.1724, 0.6724, 0.5], ["Pd", "2d", 0, 0.5, 0], ["F", "2b", 0, 0, 0.5], ["F", "8k", 0.3652, 0.8652, 0.2119]], "relaxed_in": "r²SCAN", "starting_structure": "a calculated one from the Materials Project"}, "values": {"bulk_modulus_GPa": 27.9, "shear_modulus_GPa": 8.8, "young_modulus_GPa": 23.8, "poisson_ratio": 0.36, "elastically_stable": true, "elastic_constants_GPa": {"C11": 39.6, "C12": 17.0, "C13": 22.8, "C33": 51.4, "C44": 4.7, "C66": 17.6}, "density_g_per_cm3": 4.32, "hydrostatic_bulk_modulus_GPa": 27.4, "bulk_modulus_bounds_GPa": [27.4, 28.4], "shear_modulus_bounds_GPa": [7.6, 9.9], "universal_anisotropy_index": 1.6, "bulk_over_shear_modulus": 3.18, "young_moduli_along_x_y_z_GPa": [27.9, 27.9, 33.0], "linear_compressibilities_along_x_y_z_per_TPa": [15.3, 15.3, 5.88], "longitudinal_sound_speed_km_per_s": 3.03, "transverse_sound_speed_km_per_s": 1.43, "mean_sound_speed_km_per_s": 1.6, "debye_temperature_K": 177, "minimum_lattice_thermal_conductivity_W_per_m_K": 0.45}, "ground_state": {"method": "r²SCAN", "program": "dft", "energy_above_hull_meV_per_atom": 8, "magnetic_order": "none"}, "run_times": {"this_property": ["r²SCAN relaxation in a fixed cell for the elastic constants, 5 runs (18 atoms, 48 k-points): from 11 s (3 steps) to 17 s (4 steps) on 16 vCPUs (AMD EPYC), summing to 64 s."]}}